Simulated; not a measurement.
{"material": "amorphous Zr₅₈Nb₂₆Al₁₆ oxide", "family": "amorphous high-κ oxides", "design": {"base": "Zr", "second": "Nb", "second_percent": 26, "third": "Al", "third_percent": 16, "fourth": null, "fourth_percent": 0, "nitrogen": 0}, "nominal_atomic_percent": {"Al": 5.25, "Nb": 8.52, "O": 67.21, "Zr": 19.02}, "method": "The learned potential PET-MAD-S 1.6 cooled 6 melts of about 101 atoms (starting temperature 3700 to 4500 K) at 80 to 98 K/ps, with its pressure corrected to DFT's, to 45% of their starting temperature, and then to 300 K in a few ps. r²SCAN+rVV10 then relaxed each glass's atoms and volume at 0 K. Springs kept the hot anions from pairing. So fast a quench leaves more disorder than a real glass has, and the composition may really crystallise or unmix. VASP then calculated the cells in r²SCAN+rVV10 at one k-point, without spin. A cell counts as relaxed if no force is over 0.15 eV/Å. A learned potential proposes how the ions follow a strain or a field, and directions in which it slides are pinned. That can leave one cell's modulus a fifth too high. The moduli are Voigt's averages, an upper bound. Neighbours are counted within 1.32 times the cation's usual distance to its three nearest anions, and their means are over the cations. The mean bond length averages each kind of bond's median. The formation energy is from the elements' crystals and molecules, whose runs had their own cutoff and k-meshes, with no correction. The electrons' responses are plain r²SCAN's. The spectrum is of independent electrons on a finer mesh, with the empty bands raised by HSE06's shift. Tauc's line is fitted where α is 30,000 to 200,000 per cm, and no gap is given where it ends well below the cells' lowest transitions. The index is at 633 nm, from ε∞ in a finite field, with that spectrum's dispersion.", "check_against_measurements": {"summary": "Against measurements on dense films and bulk glasses of oxides and oxynitrides, this method's mean error, and its root-mean-square error in a change, were: density 1% low and 5% (45 cases); Young's modulus 18% low and 21% (29 cases); index 1% high and 3% (34 cases); dielectric constant κ 3% low and 37% (76 cases); Tauc gap 13% low and 23% (31 cases, and 1 with no value). Over amorphous materials of all sorts, they were 1% high and 2% for 50 bond lengths, and 1% high and 13% for 53 coordination numbers. No formation energy or thermal conductivity was compared.", "properties": {"density": {"bar": "met", "least_change_taken_as_resolved": "12%"}, "Young's modulus": {"bar": "missed, with an error in a change of 21% (23% among films), against a bar of 11% and 64% for predicting no change", "least_change_taken_as_resolved": "26%"}, "refractive index": {"bar": "missed, with an error in a change of 4.1% among films, against a bar of 3.5% and 19% for predicting no change", "least_change_taken_as_resolved": "7%"}, "dielectric constant κ": {"bar": "missed, with an error in a change of 37% (45% among films), against a bar of 15% and 90% for predicting no change", "least_change_taken_as_resolved": "57%"}, "Tauc gap": {"bar": "missed, with an error in a change of 23%, against a bar of 9% and 39% for predicting no change", "least_change_taken_as_resolved": "26%"}, "mean bond length": {"bar": "missed, with an error in a change of 2.7% among films, against a bar of 2% and 22% for predicting no change", "least_change_taken_as_resolved": "4%"}, "mean coordination number": {"bar": "missed, with an error in a change of 13% (15% among films), against a bar of 10% and 69% for predicting no change", "least_change_taken_as_resolved": "17%"}}}, "known_limit": "In the comparison with measurements, five of nine films with much La or Zr had a calculated κ of 1.6 to 1.8 times the measured one, though two of LaLuO₃ had a third too little. So a rise in κ that comes from adding either may not be real.", "density_g_per_cm3": {"mean": 4.988, "standard_error": 0.041, "cells": 6}, "youngs_modulus_gpa": {"mean": 121.151, "standard_error": 3.266, "cells": 6}, "refractive_index": {"mean": 2.15, "standard_error": 0.017, "cells": 4}, "static_dielectric_constant": {"mean": 20.264, "standard_error": 1.497, "cells": 4}, "tauc_gap_ev": {"mean": 4.386, "standard_error": 0.111, "cells": 4}, "mean_coordination": {"mean": 6.05, "standard_error": 0.058, "cells": 6}, "mean_bond_length_angstrom": {"mean": 2.057, "standard_error": 0.003, "cells": 6}, "formation_energy_ev_per_atom": {"mean": -3.363, "standard_error": 0.007, "cells": 6}, "reuss_lower_bound_on_youngs_modulus_gpa": 103.782, "neighbours": {"Al": {"O": {"number": 4.594, "median_distance_angstrom": 1.81}}, "Nb": {"O": {"number": 5.846, "median_distance_angstrom": 1.98}}, "O": {"Al": {"number": 0.36, "median_distance_angstrom": 1.81}, "Nb": {"number": 0.745, "median_distance_angstrom": 1.98}, "Zr": {"number": 1.846, "median_distance_angstrom": 2.136}}, "Zr": {"O": {"number": 6.548, "median_distance_angstrom": 2.136}}}, "spectrum": {"note": "Near and below the gap it includes the defect states that so fast a quench leaves.", "photon_energy_ev": [3.4, 3.9, 4.4, 4.9, 5.4, 5.9, 6.4, 6.9, 7.4], "epsilon_2": [0.0, 0.0, 0.035, 0.432, 1.453, 2.901, 3.973, 4.84, 5.222]}, "notes_on_the_results": {"remarks": ["HSE06's highest filled and lowest empty levels at Γ, which may be a defect's, lie 4.08, 4.34, 4.36, 4.64 eV apart in the cells. It puts the six levels on each side of the gap 1.11 eV further apart, on average, than r²SCAN does.", "Tauc's line is fitted to the cells' mean r²SCAN spectrum of independent electrons, raised by that much, where α is 30,000 to 200,000 cm⁻¹. α first reaches 10,000 cm⁻¹ at 4.55 eV and 100,000 cm⁻¹ at 5.25 eV.", "The cells' own indices are 2.196, 2.136, 2.118, 2.147, and those cells' mean density is 4.982 g/cm³."]}, "run_times": ["melt and quench on the learned potential PET-MAD-S 1.6 (with VASP's single points, to correct its pressure), 6 runs (100 to 103 atoms): 5,716 to 7,859 s each on 4 vCPUs (AMD EPYC).", "r²SCAN+rVV10 relaxation in VASP, 6 runs (100 to 103 atoms): 296 to 1,296 s each on 16 vCPUs (AMD EPYC, Intel Xeon).", "r²SCAN response to a field in VASP, 4 runs (100 to 101 atoms): 1,441 to 2,688 s each on 16 vCPUs (AMD EPYC).", "r²SCAN+rVV10 force constants in VASP, 4 runs (100 to 101 atoms): 677 to 1,364 s each on 16 vCPUs (AMD EPYC).", "r²SCAN+rVV10 elastic constants in VASP, 6 runs (100 to 103 atoms): 777 to 1,376 s each on 16 vCPUs (AMD EPYC).", "HSE06 levels in VASP, 4 runs (100 to 101 atoms): 185 to 328 s each on 16 vCPUs (AMD EPYC, Intel Xeon).", "r²SCAN optical spectrum in VASP, 4 runs (100 to 101 atoms): 594 to 937 s each on 16 vCPUs (AMD EPYC, Intel Xeon)."]}